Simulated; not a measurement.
{"formula": "Zr2Si", "space_group": "I4/mcm", "property": "vacancy", "of": {"defect": "Zr vacancy", "charge": 0}, "method": {"name": "r²SCAN supercell, relaxed in a fixed cell", "program": "dft", "known_error": "In 25 pure metals the vacancy's energy was 0.3 eV from the measured one on average and up to 1.1 eV off; no alloy or metallic compound was checked, and of magnetic compounds only two oxides, whose O vacancies were 0.3 and 0.9 eV too high."}, "notes": ["It is in a supercell of 48 atoms that repeats every 10.6 Å.", "In the compound the chemical potential of Zr is at most its element's, and wherever it is lower, the vacancy costs less by as much."], "caution": "Some of these results are doubtful; see the notes after them.", "structure": {"cell": {"a": 6.628, "c": 5.298}, "sites": [["Zr", "8h", 0.1576, 0.6576, 0], ["Si", "4a", 0, 0, 0.25]], "relaxed_in": "r²SCAN", "starting_structure": "a measured one from the Crystallography Open Database"}, "values": {"formation_energy_with_its_atom_put_in_its_element_eV": 4.52, "the_same_with_no_atom_moved_eV": 4.58, "element_as": "ω-Zr (space group P6/mmm, lower in r²SCAN than its usual form)", "change_of_net_moment_muB": null}, "ground_state": {"method": "r²SCAN", "program": "dft", "energy_above_hull_meV_per_atom": 0, "magnetic_order": "none"}, "notes_on_the_results": {"notes": ["Relaxing moves the nearest atoms: 4 Si by 0.02 Å inwards on average; 7 Zr by between 0.08 Å inwards and 0.04 Å outwards.", "A learned potential (PET-OMat) gave DFT its first guess, and found no other low minimum by pushing the atoms around this vacancy.", "It came out with a moment of 2.2 μB, which isn't settled, since r²SCAN gives false moments to some non-magnetic metals."]}, "run_times": {"this_property": ["The learned potential PET-OMat, relaxations of a supercell with a vacancy (47 atoms, 1 defect position): 25 s on 16 vCPUs (AMD EPYC).", "r²SCAN relaxation in a fixed cell, 3 runs (3×3×3 k-mesh): from 70 s (48 atoms, 3 steps) to 3.1 min (47 atoms, spin-polarised, 3 steps) on 16 vCPUs (AMD EPYC), summing to 6.8 min.", "r²SCAN single point, 4 runs (47 atoms, spin-polarised): from 66 s (3×3×3 k-mesh) to 6.4 min (192 k-points) on 16 vCPUs (AMD EPYC), summing to 10 min.", "r²SCAN single point, 2 runs (6 atoms): 3 s (6×6×6 k-mesh) and 9 s (1,536 k-points) on 4 vCPUs (AMD EPYC).", "Together these used 4.7 vCPU-hours.", "Its runs, timed or not, include those on the perfect crystal, but not any shared ones behind its element's energy."]}}